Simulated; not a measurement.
{"material": "MgLa on Ge(111)", "family": "metallic compounds on silicon and germanium", "design": {"semiconductor": "Ge", "face": "(111)", "contact": "MgLa"}, "name": "MgLa on Ge(111)", "semiconductor": "Ge", "semiconductor_face": "(111)", "contact": "MgLa", "contact_structure": "relaxed from COD 1523871", "contact_space_group": "Pm-3m", "spin": "none, so any magnetic order is left out", "terminating_element": null, "segregated_element": null, "method": "Periodic cells of alternating semiconductor and contact, each with two interfaces and its own orientation of the contact, which takes the strain. The learned potential PET-MAD chose each cell's endings and arrangement. Our DFT code then relaxed all but the semiconductor's middle in r²SCAN (PAW, 480 eV). A barrier joins r²SCAN's Fermi level to the bulk's HSE06 band edges through the electrostatic potential in that middle, with spin–orbit coupling in the valence edge. It and the interface energy are means of the cell's two interfaces. The interface energy is against the bulk semiconductor and the strained contact, whose strain energy is the learned potential's, at the chemical potentials given, which are in the middle of any range that is left free, and against the pure element for any added atoms. That with no reservoir has each cell at the potentials that favour it least, of those that the two crystals allow. A relaxation has settled once its forces are under 0.12 eV/Å and the next step promises under 0.03 eV, or once they are under 0.35 eV/Å and two steps have gained under 0.03 eV.", "check_against_measurements": {"summary": "This method failed its comparison with measurements on such contacts. Against published barriers of 12 compound contacts on Si and Ge, half of them sputtered nitrides and most with one reading, it was 0.30 eV off (root mean square). The difference between two contacts was 0.36 eV off, which is worse than the 0.26 eV of predicting none, and had the right sign in only 7 of 18 pairs that differ by 0.2 eV or more. Three of the nitrides, including the worst miss, had an amorphous layer at the interface, which the calculation lacks, but it fails without them too. SiGe and interface energies are unchecked. So these values are this method's, and aren't known to be a real contact's.", "properties": {}}, "known_limit": "In the comparison with measurements, six of the seven contacts on Ge whose electron barriers were calculated under 0.35 eV measure 0.49 to 0.60 eV. So a low calculated electron barrier on Ge, or a high one for holes, is probably not a real contact's.", "notes": ["every interface is clean and at 0 K; the search lets the outer 3 to 4 Å of each crystal mix, which for a reactive metal can take up most or all of the contact, as that may be only 11 Å thick", "the search is short and can miss the lowest arrangement, and the barriers have no image lowering or band bending", "the k-mesh is shifted to leave out the zone's centre, so states at a band's very edge aren't sampled; a negative barrier means that the Fermi level lies in the band, and its size is rough", "VASP supplied the band edges' small steps from the k-mesh to the true extrema, and the spin–orbit shift"], "caution": "Some of these results are doubtful; see the notes after them.", "electron_barrier_eV": 0.53, "hole_barrier_eV": 0.12, "hse06_band_gap_eV": 0.65, "interface_energy_J_per_m2": -1.97, "interface_energy_with_no_reservoir_J_per_m2": -1.9, "values_are": "means over the cells", "cells_without_a_result": 0, "barrier_standard_error_eV": 0.1, "barrier_standard_error_is": "from the 0.14 eV by which such a contact's cells usually scatter", "chemical_potentials_against_the_elements_eV": {"Ge": 0.0, "Mg": -0.13, "La": -0.13}, "cells": [{"contact_face": "(111)", "contact_strains_percent": [-5.7, -5.7], "area_angstrom2": 97.6, "formula": "Ge107La27Mg19", "electron_barrier_eV": 0.57, "hole_barrier_eV": 0.08, "interface_energy_J_per_m2": -2.02, "k_mesh": [4, 4, 1], "largest_force_eV_per_angstrom": 0.067, "relaxation_settled": true, "thickest_mixed_layer_angstrom": 5.8, "contact_atoms": 46, "contact_atoms_over_3.6_angstrom_from_the_semiconductors": 11, "structure_from_the_learned_potential": {"lattice_angstrom": [[-2.007, 10.427, 0.0], [-8.027, -6.951, 0.0], [2.942, 3.926, 39.217]], "species": ["La", "Ge", "La", "La", "Mg", "Mg", "La", "Ge", "Ge", "Mg", "Ge", "Ge", "Ge", "Ge", "Ge", "Ge", "Ge", "Ge", "La", "La", "La", "La", "La", "Ge", "Ge", "Ge", "Ge", "Ge", "Ge", "Ge", "Ge", "Ge", "Ge", "Ge", "Ge", "Ge", "Ge", "Ge", "Ge", "Ge", "Ge", "Ge", "Ge", "Ge", "Ge", "Ge", "Ge", "Ge", "Ge", "Ge", "Ge", "Ge", "Ge", "Ge", "Ge", "Ge", "Ge", "Ge", "Ge", "Ge", "Ge", "Ge", "Ge", "Ge", "Ge", "Ge", "Ge", "Ge", "Ge", "Ge", "Ge", "Ge", "Ge", "Ge", "Ge", "Ge", "Ge", "Ge", "Ge", "Ge", "Ge", "Ge", "Ge", "Ge", "Ge", "Ge", "Ge", "Ge", "Ge", "Ge", "Ge", "Ge", "Ge", "Ge", "Ge", "Ge", "Ge", "Ge", "Ge", "Ge", "Ge", "Ge", "Ge", "Ge", "Ge", "Ge", "Ge", "La", "Mg", "La", "Ge", "Ge", "La", "Ge", "Ge", "Ge", "Ge", "La", "Ge", "Ge", "Ge", "La", "La", "Ge", "La", "La", "Mg", "Ge", "Ge", "La", "La", "Mg", "Mg", "Mg", "Mg", "Mg", "Mg", "La", "La", "La", "La", "Mg", "Mg", "Mg", "Mg", "La", "La", "La", "La", "Mg", "Mg", "Mg", "Mg"], "cartesian_positions_angstrom": [[-1.256, 5.204, -15.247], [-7.761, -4.396, -14.817], [-5.652, 0.901, -14.965], [-6.795, 5.676, -14.344], [-3.484, -1.677, -14.897], [-4.094, 3.988, -14.716], [-1.992, 9.55, -14.228], [-3.939, 6.776, -13.682], [-2.832, 0.544, -13.506], [-6.321, -2.067, -13.601], [-8.089, 0.14, -13.294], [-6.079, 3.194, -13.154], [-1.83, 2.988, -13.24], [-7.339, -5.39, -12.379], [-4.587, 1.622, -11.912], [-2.212, 7.194, -11.906], [-6.225, -0.14, -11.561], [-5.483, -4.216, -11.251], [-3.644, -1.888, -11.383], [-4.237, 4.716, -11.138], [-8.196, -2.226, -10.943], [-7.965, 2.436, -10.878], [-1.79, 1.215, -10.731], [-4.036, 6.988, -8.831], [-5.96, -3.543, -8.742], [-3.987, -0.022, -8.761], [-5.961, 3.471, -8.732], [-2.073, 3.535, -8.703], [-8.021, 0.034, -8.722], [-10.001, 3.444, -8.634], [-3.986, -2.318, -7.81], [-5.98, 1.151, -7.816], [-7.977, 4.583, -7.782], [-2.037, 8.077, -7.786], [-4.045, 4.711, -7.773], [-8.017, -2.303, -7.805], [-2.01, 1.168, -7.719], [-8.027, -2.317, -5.325], [-2.007, 8.11, -5.325], [-6.02, 1.158, -5.325], [-8.027, 4.634, -5.325], [-2.007, 1.158, -5.325], [-4.013, 4.634, -5.325], [-4.013, -2.317, -5.325], [-6.02, -1.158, -4.506], [-8.027, 2.317, -4.506], [-4.013, 2.317, -4.506], [-6.02, 5.793, -4.506], [-8.027, -4.634, -4.506], [-2.007, 5.793, -4.506], [-2.007, -1.158, -4.506], [-6.02, -1.158, -2.048], [-8.027, 2.317, -2.048], [-4.013, 2.317, -2.048], [-6.02, 5.793, -2.048], [-8.027, -4.634, -2.048], [-2.007, 5.793, -2.048], [-2.007, -1.158, -2.048], [-4.013, 0.0, -1.229], [-6.02, 3.476, -1.229], [-2.007, 3.476, -1.229], [-4.013, 6.951, -1.229], [-6.02, -3.476, -1.229], [-8.027, 0.0, -1.229], [-2.007, 10.427, -1.229], [-4.013, 0.0, 1.229], [-6.02, 3.476, 1.229], [-2.007, 3.476, 1.229], [-4.013, 6.951, 1.229], [-6.02, -3.476, 1.229], [-8.027, 0.0, 1.229], [0.0, 0.0, 1.229], [-2.007, 1.158, 2.048], [-4.013, 4.634, 2.048], [-8.027, -2.317, 2.048], [-2.007, 8.11, 2.048], [-4.013, -2.317, 2.048], [-6.02, 1.158, 2.048], [-8.027, 4.634, 2.048], [-2.007, 1.158, 4.506], [-4.013, 4.634, 4.506], [-8.027, -2.317, 4.506], [-2.007, 8.11, 4.506], [-4.013, -2.317, 4.506], [-6.02, 1.158, 4.506], [-8.027, 4.634, 4.506], [-8.027, -4.634, 5.325], [-2.007, 5.793, 5.325], [-6.02, -1.158, 5.325], [-8.027, 2.317, 5.325], [-2.007, -1.158, 5.325], [-4.013, 2.317, 5.325], [-6.02, 5.793, 5.325], [-7.96, -4.57, 7.79], [-1.98, 5.857, 7.766], [-8.049, 2.329, 7.831], [-1.96, -1.135, 7.79], [-5.992, -1.266, 7.767], [-4.092, 2.351, 7.793], [-6.043, 5.749, 7.788], [-2.018, 3.509, 8.54], [-8.062, -6.825, 8.767], [-4.024, -0.009, 8.55], [-4.02, 6.969, 8.644], [-7.935, -0.034, 8.664], [-6.082, 3.44, 8.796], [-5.96, -3.534, 8.868], [-1.852, 8.124, 10.64], [-9.639, -6.264, 11.079], [-4.752, 5.096, 10.951], [-1.883, 3.363, 10.984], [-4.322, -0.16, 11.0], [-7.041, -1.725, 11.204], [-6.817, 1.696, 12.408], [-4.658, 8.416, 11.921], [-3.965, 2.159, 12.09], [-1.978, 5.443, 12.305], [-8.402, 4.248, 13.194], [-3.15, 10.01, 13.454], [-6.015, 6.628, 13.412], [-6.439, -3.056, 13.836], [-1.435, 2.9, 14.046], [-4.41, -0.317, 14.038], [-7.68, 1.378, 14.788], [-2.937, 7.168, 14.449], [-5.088, 3.597, 14.592], [-7.423, -1.348, 15.778], [-7.684, 3.555, 16.287], [-3.425, 1.698, 16.272], [-6.99, 6.553, 16.319], [-2.861, 10.329, 16.465], [-6.027, 1.408, 17.175], [-2.353, 4.854, 17.098], [-4.234, -0.847, 17.836], [-7.975, -4.008, 17.619], [-5.198, 4.259, 18.249], [-8.95, 0.809, 17.316], [-8.427, 3.535, 19.274], [-3.822, 7.474, 18.877], [-7.42, -1.318, 19.342], [-2.771, 1.961, 19.117], [-7.04, 6.649, 19.505], [-3.305, 10.164, 21.186], [-5.817, 1.589, 20.297], [-2.584, 4.91, 20.572], [-8.956, 0.8, 21.091], [-5.673, 4.564, 21.651], [-7.916, -3.906, 21.091], [-4.513, -1.205, 21.505], [-8.844, 3.839, 22.775], [-3.986, 7.314, 22.37], [-7.344, -1.264, 23.264], [-3.157, 1.954, 22.427]]}, "structure_relaxed_in_r2scan": {"lattice_angstrom": [[-2.007, 10.427, 0.0], [-8.027, -6.951, 0.0], [2.832, 3.901, 39.3]], "species": ["La", "Ge", "La", "La", "Mg", "Mg", "La", "Ge", "Ge", "Mg", "Ge", "Ge", "Ge", "Ge", "Ge", "Ge", "Ge", "Ge", "La", "La", "La", "La", "La", "Ge", "Ge", "Ge", "Ge", "Ge", "Ge", "Ge", "Ge", "Ge", "Ge", "Ge", "Ge", "Ge", "Ge", "Ge", "Ge", "Ge", "Ge", "Ge", "Ge", "Ge", "Ge", "Ge", "Ge", "Ge", "Ge", "Ge", "Ge", "Ge", "Ge", "Ge", "Ge", "Ge", "Ge", "Ge", "Ge", "Ge", "Ge", "Ge", "Ge", "Ge", "Ge", "Ge", "Ge", "Ge", "Ge", "Ge", "Ge", "Ge", "Ge", "Ge", "Ge", "Ge", "Ge", "Ge", "Ge", "Ge", "Ge", "Ge", "Ge", "Ge", "Ge", "Ge", "Ge", "Ge", "Ge", "Ge", "Ge", "Ge", "Ge", "Ge", "Ge", "Ge", "Ge", "Ge", "Ge", "Ge", "Ge", "Ge", "Ge", "Ge", "Ge", "Ge", "Ge", "La", "Mg", "La", "Ge", "Ge", "La", "Ge", "Ge", "Ge", "Ge", "La", "Ge", "Ge", "Ge", "La", "La", "Ge", "La", "La", "Mg", "Ge", "Ge", "La", "La", "Mg", "Mg", "Mg", "Mg", "Mg", "Mg", "La", "La", "La", "La", "Mg", "Mg", "Mg", "Mg", "La", "La", "La", "La", "Mg", "Mg", "Mg", "Mg"], "cartesian_positions_angstrom": [[-1.233, 5.155, -15.252], [-7.768, -4.46, -14.851], [-5.587, 0.904, -14.987], [-6.81, 5.736, -14.243], [-3.384, -1.626, -14.989], [-4.118, 3.994, -14.793], [-1.88, 9.567, -14.201], [-3.861, 6.809, -13.772], [-2.894, 0.527, -13.462], [-6.271, -1.981, -13.633], [-8.054, 0.117, -13.291], [-6.096, 3.194, -13.173], [-1.853, 2.898, -13.297], [-7.362, -5.321, -12.33], [-4.657, 1.684, -11.831], [-2.19, 7.106, -11.958], [-6.231, -0.131, -11.546], [-5.454, -4.21, -11.208], [-3.593, -1.859, -11.383], [-4.272, 4.734, -11.14], [-8.208, -2.232, -10.976], [-7.966, 2.457, -10.831], [-1.829, 1.254, -10.712], [-4.038, 7.014, -8.844], [-5.968, -3.531, -8.727], [-4.004, -0.023, -8.762], [-5.976, 3.488, -8.724], [-2.071, 3.547, -8.687], [-8.038, 0.047, -8.733], [-10.027, 3.444, -8.646], [-3.984, -2.308, -7.791], [-5.989, 1.156, -7.814], [-8.001, 4.59, -7.783], [-2.045, 8.079, -7.784], [-4.048, 4.733, -7.779], [-8.028, -2.277, -7.803], [-2.026, 1.169, -7.714], [-8.027, -2.317, -5.325], [-2.007, 8.11, -5.325], [-6.02, 1.158, -5.325], [-8.027, 4.634, -5.325], [-2.007, 1.158, -5.325], [-4.013, 4.634, -5.325], [-4.013, -2.317, -5.325], [-6.02, -1.158, -4.506], [-8.027, 2.317, -4.506], [-4.013, 2.317, -4.506], [-6.02, 5.793, -4.506], [-8.027, -4.634, -4.506], [-2.007, 5.793, -4.506], [-2.007, -1.158, -4.506], [-6.02, -1.158, -2.048], [-8.027, 2.317, -2.048], [-4.013, 2.317, -2.048], [-6.02, 5.793, -2.048], [-8.027, -4.634, -2.048], [-2.007, 5.793, -2.048], [-2.007, -1.158, -2.048], [-4.013, 0.0, -1.229], [-6.02, 3.476, -1.229], [-2.007, 3.476, -1.229], [-4.013, 6.951, -1.229], [-6.02, -3.476, -1.229], [-8.027, 0.0, -1.229], [-2.007, 10.427, -1.229], [-4.013, 0.0, 1.229], [-6.02, 3.476, 1.229], [-2.007, 3.476, 1.229], [-4.013, 6.951, 1.229], [-6.02, -3.476, 1.229], [-8.027, 0.0, 1.229], [0.0, 0.0, 1.229], [-2.007, 1.158, 2.048], [-4.013, 4.634, 2.048], [-8.027, -2.317, 2.048], [-2.007, 8.11, 2.048], [-4.013, -2.317, 2.048], [-6.02, 1.158, 2.048], [-8.027, 4.634, 2.048], [-2.007, 1.158, 4.506], [-4.013, 4.634, 4.506], [-8.027, -2.317, 4.506], [-2.007, 8.11, 4.506], [-4.013, -2.317, 4.506], [-6.02, 1.158, 4.506], [-8.027, 4.634, 4.506], [-8.027, -4.634, 5.325], [-2.007, 5.793, 5.325], [-6.02, -1.158, 5.325], [-8.027, 2.317, 5.325], [-2.007, -1.158, 5.325], [-4.013, 2.317, 5.325], [-6.02, 5.793, 5.325], [-7.965, -4.559, 7.785], [-1.992, 5.863, 7.755], [-8.043, 2.351, 7.82], [-1.959, -1.123, 7.782], [-5.992, -1.254, 7.777], [-4.103, 2.354, 7.788], [-6.053, 5.752, 7.79], [-2.032, 3.51, 8.522], [-8.041, -6.815, 8.752], [-4.011, -0.002, 8.56], [-4.019, 6.985, 8.622], [-7.949, -0.01, 8.665], [-6.081, 3.431, 8.831], [-5.967, -3.533, 8.881], [-1.912, 8.115, 10.571], [-9.557, -6.21, 11.047], [-4.808, 5.178, 10.923], [-2.027, 3.381, 10.996], [-4.278, -0.214, 11.032], [-7.062, -1.682, 11.153], [-6.672, 1.889, 12.326], [-4.616, 8.462, 11.979], [-3.963, 2.096, 12.125], [-2.018, 5.427, 12.349], [-8.403, 4.287, 13.192], [-3.162, 10.105, 13.489], [-6.021, 6.724, 13.365], [-6.385, -2.992, 13.833], [-1.376, 2.872, 14.042], [-4.344, -0.271, 14.116], [-7.488, 1.44, 14.734], [-2.924, 7.256, 14.455], [-5.045, 3.712, 14.589], [-7.353, -1.318, 15.799], [-7.696, 3.571, 16.279], [-3.35, 1.904, 16.35], [-6.826, 6.61, 16.298], [-2.925, 10.344, 16.53], [-5.969, 1.512, 17.201], [-2.324, 4.842, 17.13], [-4.294, -0.814, 17.857], [-7.886, -4.015, 17.516], [-5.135, 4.287, 18.36], [-8.906, 0.88, 17.254], [-8.358, 3.488, 19.305], [-3.824, 7.591, 18.794], [-7.424, -1.25, 19.349], [-2.688, 1.931, 19.231], [-7.047, 6.652, 19.493], [-3.336, 10.153, 21.39], [-5.786, 1.622, 20.354], [-2.652, 4.972, 20.558], [-8.97, 0.766, 21.134], [-5.652, 4.634, 21.727], [-8.049, -4.004, 20.934], [-4.538, -1.259, 21.548], [-8.859, 3.864, 22.796], [-3.958, 7.342, 22.486], [-7.431, -1.409, 23.304], [-3.238, 1.888, 22.55]]}}, {"contact_face": "(111)", "contact_strains_percent": [-5.7, -5.7], "area_angstrom2": 97.6, "formula": "Ge112La26Mg20", "electron_barrier_eV": 0.49, "hole_barrier_eV": 0.17, "interface_energy_J_per_m2": -1.92, "rough_electron_barriers_at_the_semiconductors_upper_and_lower_faces_from_the_field_in_its_middle_eV": [0.59, 0.38], "k_mesh": [4, 4, 1], "largest_force_eV_per_angstrom": 0.071, "relaxation_settled": true, "thickest_mixed_layer_angstrom": 5.8, "contact_atoms": 46, "contact_atoms_over_3.6_angstrom_from_the_semiconductors": 6, "structure_from_the_learned_potential": {"lattice_angstrom": [[-2.007, 10.427, 0.0], [-8.027, -6.951, 0.0], [1.135, 0.595, 39.818]], "species": ["La", "La", "La", "Ge", "La", "Ge", "Mg", "Ge", "Mg", "La", "Ge", "Mg", "La", "Ge", "Ge", "Ge", "Ge", "Mg", "Ge", "Ge", "Ge", "La", "Ge", "Ge", "La", "La", "Ge", "Ge", "Ge", "Ge", "Ge", "Ge", "Ge", "Ge", "Ge", "Ge", "Ge", "Ge", "Ge", "Ge", "Ge", "Ge", "Ge", "Ge", "Ge", "Ge", "Ge", "Ge", "Ge", "Ge", "Ge", "Ge", "Ge", "Ge", "Ge", "Ge", "Ge", "Ge", "Ge", "Ge", "Ge", "Ge", "Ge", "Ge", "Ge", "Ge", "Ge", "Ge", "Ge", "Ge", "Ge", "Ge", "Ge", "Ge", "Ge", "Ge", "Ge", "Ge", "Ge", "Ge", "Ge", "Ge", "Ge", "Ge", "Ge", "Ge", "Ge", "Ge", "Ge", "Ge", "Ge", "Ge", "Ge", "Ge", "Ge", "Ge", "Ge", "Ge", "Ge", "Ge", "Ge", "Ge", "Ge", "Ge", "Ge", "Ge", "Ge", "Ge", "Ge", "Ge", "Ge", "Ge", "Mg", "Ge", "La", "Ge", "La", "La", "Ge", "La", "Ge", "Ge", "Ge", "La", "Ge", "Mg", "Ge", "Ge", "Ge", "Mg", "La", "La", "Mg", "La", "La", "Ge", "Ge", "Ge", "Mg", "Mg", "Mg", "Mg", "La", "La", "La", "La", "Mg", "Mg", "Mg", "Mg", "La", "La", "La", "La", "Mg", "Mg", "Mg", "Mg"], "cartesian_positions_angstrom": [[-4.624, 0.869, -16.406], [-1.968, 9.955, -16.349], [-1.366, 4.063, -15.886], [-2.83, 6.833, -15.995], [-5.986, 5.478, -15.816], [-6.93, 2.66, -15.81], [-6.04, -1.922, -15.266], [-7.29, -5.004, -14.566], [-2.181, 1.257, -14.111], [-8.403, 0.585, -14.006], [-3.454, 5.571, -13.829], [-4.716, 2.994, -13.684], [-2.673, -2.117, -13.61], [-4.726, 0.239, -13.384], [-2.152, 10.149, -13.336], [-5.671, -3.654, -13.181], [-1.942, 3.737, -12.967], [-7.489, 3.858, -12.925], [-7.666, -2.055, -12.808], [-9.156, 2.25, -11.302], [-3.07, 0.032, -11.179], [-8.244, -4.892, -11.12], [-5.302, 4.162, -11.082], [-6.574, 6.358, -10.974], [-6.218, 1.138, -10.853], [-2.256, 5.826, -10.783], [-4.542, 7.879, -10.761], [-9.983, 3.37, -8.82], [-1.998, 3.412, -8.808], [-5.997, -3.576, -8.772], [-4.008, -0.022, -8.738], [-8.052, -0.08, -8.713], [-5.992, 3.51, -8.687], [-4.082, 7.063, -8.441], [-1.987, 1.118, -7.834], [-8.043, -2.389, -7.818], [-8.04, 4.583, -7.815], [-3.971, 4.61, -7.808], [-6.036, 1.149, -7.774], [-4.143, -2.293, -7.742], [-1.96, 8.099, -7.758], [-8.027, -2.317, -5.325], [-2.007, 8.11, -5.325], [-6.02, 1.158, -5.325], [-8.027, 4.634, -5.325], [-2.007, 1.158, -5.325], [-4.013, 4.634, -5.325], [-4.013, -2.317, -5.325], [-6.02, -1.158, -4.506], [-8.027, 2.317, -4.506], [-4.013, 2.317, -4.506], [-6.02, 5.793, -4.506], [-8.027, -4.634, -4.506], [-2.007, 5.793, -4.506], [-2.007, -1.158, -4.506], [-6.02, -1.158, -2.048], [-8.027, 2.317, -2.048], [-4.013, 2.317, -2.048], [-6.02, 5.793, -2.048], [-8.027, -4.634, -2.048], [-2.007, 5.793, -2.048], [-2.007, -1.158, -2.048], [-4.013, 0.0, -1.229], [-6.02, 3.476, -1.229], [-2.007, 3.476, -1.229], [-4.013, 6.951, -1.229], [-6.02, -3.476, -1.229], [-8.027, 0.0, -1.229], [-2.007, 10.427, -1.229], [-4.013, 0.0, 1.229], [-6.02, 3.476, 1.229], [-2.007, 3.476, 1.229], [-4.013, 6.951, 1.229], [-6.02, -3.476, 1.229], [-8.027, 0.0, 1.229], [0.0, 0.0, 1.229], [-2.007, 1.158, 2.048], [-4.013, 4.634, 2.048], [-8.027, -2.317, 2.048], [-2.007, 8.11, 2.048], [-4.013, -2.317, 2.048], [-6.02, 1.158, 2.048], [-8.027, 4.634, 2.048], [-2.007, 1.158, 4.506], [-4.013, 4.634, 4.506], [-8.027, -2.317, 4.506], [-2.007, 8.11, 4.506], [-4.013, -2.317, 4.506], [-6.02, 1.158, 4.506], [-8.027, 4.634, 4.506], [-8.027, -4.634, 5.325], [-2.007, 5.793, 5.325], [-6.02, -1.158, 5.325], [-8.027, 2.317, 5.325], [-2.007, -1.158, 5.325], [-4.013, 2.317, 5.325], [-6.02, 5.793, 5.325], [-6.009, 5.79, 7.748], [-1.998, 5.752, 7.786], [-2.061, -1.154, 7.787], [-7.986, 2.371, 7.779], [-3.912, 2.299, 7.783], [-6.051, -1.117, 7.826], [-7.981, -4.592, 7.826], [-4.021, 6.884, 8.667], [-2.054, 10.436, 8.653], [-5.807, 3.533, 8.742], [-1.959, 3.467, 8.764], [-4.04, 0.013, 8.779], [-5.923, -3.461, 8.75], [-8.129, 0.08, 8.737], [-4.714, 5.259, 10.79], [-2.196, 7.338, 10.875], [-0.918, -0.454, 11.008], [-7.672, 2.564, 10.922], [-2.739, 5.156, 12.288], [-3.716, -2.187, 11.123], [-7.863, -2.255, 10.834], [-5.835, 0.128, 11.5], [-3.434, 2.146, 11.277], [-7.949, 5.67, 12.036], [-8.448, -5.174, 11.987], [-8.247, 0.2, 13.068], [-5.503, 4.796, 13.796], [-6.031, 1.798, 13.659], [-2.925, 7.182, 14.259], [-5.885, -3.624, 14.274], [-2.652, -1.014, 14.086], [-1.774, 1.399, 14.063], [-5.502, -0.971, 14.014], [-9.168, 3.272, 14.161], [-9.036, -2.708, 14.537], [-7.515, 0.52, 15.721], [-5.65, 7.509, 16.604], [-3.896, 1.344, 16.064], [-1.266, -1.022, 16.334], [-5.824, -5.204, 16.332], [-3.59, 5.113, 16.146], [-2.068, 7.121, 17.36], [-5.645, 4.016, 17.681], [-0.538, 1.643, 16.898], [-6.994, -2.335, 17.25], [-6.193, -4.74, 19.389], [-1.708, -0.598, 19.305], [-6.667, 0.455, 18.929], [-2.23, 4.116, 18.563], [-7.814, -2.092, 20.659], [-3.877, 1.773, 19.963], [-8.639, 2.814, 17.712], [-4.642, 6.378, 19.965], [-6.363, 3.66, 20.982], [-1.602, 7.692, 20.8], [-4.562, -1.414, 20.82], [-0.657, 1.579, 21.144], [-5.753, -3.901, 22.495], [-1.85, -1.362, 22.73], [-6.715, 0.616, 22.469], [-2.87, 4.368, 21.714]]}, "structure_relaxed_in_r2scan": {"lattice_angstrom": [[-2.007, 10.427, 0.0], [-8.027, -6.951, 0.0], [0.916, 0.392, 39.966]], "species": ["La", "La", "La", "Ge", "La", "Ge", "Mg", "Ge", "Mg", "La", "Ge", "Mg", "La", "Ge", "Ge", "Ge", "Ge", "Mg", "Ge", "Ge", "Ge", "La", "Ge", "Ge", "La", "La", "Ge", "Ge", "Ge", "Ge", "Ge", "Ge", "Ge", "Ge", "Ge", "Ge", "Ge", "Ge", "Ge", "Ge", "Ge", "Ge", "Ge", "Ge", "Ge", "Ge", "Ge", "Ge", "Ge", "Ge", "Ge", "Ge", "Ge", "Ge", "Ge", "Ge", "Ge", "Ge", "Ge", "Ge", "Ge", "Ge", "Ge", "Ge", "Ge", "Ge", "Ge", "Ge", "Ge", "Ge", "Ge", "Ge", "Ge", "Ge", "Ge", "Ge", "Ge", "Ge", "Ge", "Ge", "Ge", "Ge", "Ge", "Ge", "Ge", "Ge", "Ge", "Ge", "Ge", "Ge", "Ge", "Ge", "Ge", "Ge", "Ge", "Ge", "Ge", "Ge", "Ge", "Ge", "Ge", "Ge", "Ge", "Ge", "Ge", "Ge", "Ge", "Ge", "Ge", "Ge", "Ge", "Ge", "Mg", "Ge", "La", "Ge", "La", "La", "Ge", "La", "Ge", "Ge", "Ge", "La", "Ge", "Mg", "Ge", "Ge", "Ge", "Mg", "La", "La", "Mg", "La", "La", "Ge", "Ge", "Ge", "Mg", "Mg", "Mg", "Mg", "La", "La", "La", "La", "Mg", "Mg", "Mg", "Mg", "La", "La", "La", "La", "Mg", "Mg", "Mg", "Mg"], "cartesian_positions_angstrom": [[-4.477, 1.011, -16.428], [-1.805, 9.975, -16.299], [-1.182, 4.162, -15.878], [-2.854, 6.818, -16.073], [-5.955, 5.477, -15.706], [-6.868, 2.611, -15.734], [-5.883, -1.772, -15.248], [-7.106, -4.966, -14.594], [-2.055, 1.404, -14.256], [-8.533, 0.545, -14.047], [-3.377, 5.671, -13.798], [-4.579, 3.104, -13.55], [-2.547, -1.996, -13.59], [-4.589, 0.384, -13.353], [-2.145, 10.282, -13.299], [-5.696, -3.526, -13.124], [-1.814, 3.878, -13.012], [-7.48, 3.807, -12.963], [-7.55, -1.876, -12.696], [-9.231, 2.182, -11.357], [-3.04, 0.068, -11.114], [-8.255, -4.823, -11.095], [-5.371, 4.214, -11.048], [-6.728, 6.36, -10.914], [-6.292, 1.054, -10.899], [-2.272, 5.884, -10.764], [-4.692, 7.832, -10.773], [-10.014, 3.362, -8.834], [-2.046, 3.421, -8.822], [-6.03, -3.572, -8.693], [-4.021, -0.017, -8.724], [-8.081, -0.077, -8.714], [-6.041, 3.511, -8.689], [-4.117, 7.053, -8.458], [-2.001, 1.125, -7.834], [-8.092, -2.381, -7.815], [-8.073, 4.566, -7.803], [-4.011, 4.601, -7.811], [-6.07, 1.152, -7.789], [-4.152, -2.285, -7.728], [-1.985, 8.098, -7.768], [-8.027, -2.317, -5.325], [-2.007, 8.11, -5.325], [-6.02, 1.158, -5.325], [-8.027, 4.634, -5.325], [-2.007, 1.158, -5.325], [-4.013, 4.634, -5.325], [-4.013, -2.317, -5.325], [-6.02, -1.158, -4.506], [-8.027, 2.317, -4.506], [-4.013, 2.317, -4.506], [-6.02, 5.793, -4.506], [-8.027, -4.634, -4.506], [-2.007, 5.793, -4.506], [-2.007, -1.158, -4.506], [-6.02, -1.158, -2.048], [-8.027, 2.317, -2.048], [-4.013, 2.317, -2.048], [-6.02, 5.793, -2.048], [-8.027, -4.634, -2.048], [-2.007, 5.793, -2.048], [-2.007, -1.158, -2.048], [-4.013, 0.0, -1.229], [-6.02, 3.476, -1.229], [-2.007, 3.476, -1.229], [-4.013, 6.951, -1.229], [-6.02, -3.476, -1.229], [-8.027, 0.0, -1.229], [-2.007, 10.427, -1.229], [-4.013, 0.0, 1.229], [-6.02, 3.476, 1.229], [-2.007, 3.476, 1.229], [-4.013, 6.951, 1.229], [-6.02, -3.476, 1.229], [-8.027, 0.0, 1.229], [0.0, 0.0, 1.229], [-2.007, 1.158, 2.048], [-4.013, 4.634, 2.048], [-8.027, -2.317, 2.048], [-2.007, 8.11, 2.048], [-4.013, -2.317, 2.048], [-6.02, 1.158, 2.048], [-8.027, 4.634, 2.048], [-2.007, 1.158, 4.506], [-4.013, 4.634, 4.506], [-8.027, -2.317, 4.506], [-2.007, 8.11, 4.506], [-4.013, -2.317, 4.506], [-6.02, 1.158, 4.506], [-8.027, 4.634, 4.506], [-8.027, -4.634, 5.325], [-2.007, 5.793, 5.325], [-6.02, -1.158, 5.325], [-8.027, 2.317, 5.325], [-2.007, -1.158, 5.325], [-4.013, 2.317, 5.325], [-6.02, 5.793, 5.325], [-6.027, 5.768, 7.748], [-1.956, 5.774, 7.761], [-2.05, -1.137, 7.805], [-7.98, 2.386, 7.775], [-3.922, 2.333, 7.766], [-6.04, -1.108, 7.834], [-7.976, -4.578, 7.812], [-3.996, 6.847, 8.604], [-2.036, 10.458, 8.634], [-5.827, 3.518, 8.769], [-1.955, 3.492, 8.734], [-4.038, 0.066, 8.779], [-5.922, -3.472, 8.758], [-8.101, 0.125, 8.741], [-4.597, 5.458, 10.797], [-2.162, 7.39, 10.892], [-0.923, -0.409, 10.972], [-7.709, 2.648, 10.959], [-2.65, 5.196, 12.301], [-3.81, -2.122, 10.975], [-7.88, -2.222, 10.761], [-5.873, 0.203, 11.509], [-3.43, 2.25, 11.237], [-8.011, 5.938, 12.276], [-8.454, -5.136, 11.96], [-8.176, 0.201, 13.065], [-5.449, 4.872, 13.767], [-5.955, 1.858, 13.618], [-2.806, 7.196, 14.319], [-5.855, -3.626, 14.608], [-2.6, -1.042, 14.157], [-1.783, 1.335, 14.01], [-5.472, -0.976, 14.014], [-9.08, 3.361, 14.174], [-9.008, -2.777, 14.482], [-7.445, 0.552, 15.712], [-5.542, 7.502, 16.722], [-3.831, 1.339, 16.123], [-1.173, -1.019, 16.405], [-5.708, -5.249, 16.511], [-3.556, 5.095, 16.183], [-2.014, 7.109, 17.435], [-5.553, 4.035, 17.818], [-0.443, 1.671, 16.852], [-6.93, -2.372, 17.126], [-6.15, -4.625, 19.49], [-1.598, -0.51, 19.368], [-6.716, 0.362, 18.964], [-2.144, 4.072, 18.619], [-7.87, -2.136, 20.876], [-3.939, 1.748, 20.028], [-8.524, 2.829, 17.703], [-4.626, 6.323, 20.072], [-6.451, 3.563, 21.092], [-1.62, 7.666, 20.898], [-4.594, -1.517, 20.891], [-1.014, 1.523, 21.776], [-5.827, -4.009, 22.655], [-1.99, -1.591, 22.875], [-6.731, 0.513, 22.586], [-2.889, 4.429, 21.838]]}}], "notes_on_the_results": {"notes": ["in all of its cells the two crystals have mixed, so the interface isn't abrupt: the barrier there is that of the mixed layer found, and not of the contact's own crystal and face, and the interface energy includes the heat of that reaction, as far as this thin cell and short search let it go", "the search could add or remove atoms at the chemical potentials given, as if from a reservoir, and the interface energy includes what that gained; had the two crystals been their only source, with pure elements left over, the same cells would give −1.90 J/m², or less if those elements reacted in turn", "in cells 1 and 2 the thin contact has sheared, changed its structure or lost its order, as most atoms in its middle have left its crystal's sites, and the interface energy includes what that gained"]}, "run_times": ["structure search with the learned potential PET-MAD, 2 runs (153 to 158 atoms): 750 to 886 s each on 16 vCPUs (AMD EPYC).", "r²SCAN relaxation in our DFT code, 2 runs (153 to 158 atoms): 516 to 563 s each on 16 vCPUs (AMD EPYC).", "r²SCAN single point in our DFT code (153 atoms): 1,067 s on 60 vCPUs (Intel Xeon).", "r²SCAN single point in our DFT code (158 atoms): 593 s on 60 vCPUs (AMD EPYC)."]}